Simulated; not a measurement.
{"formula": "ZnGa6Sn", "space_group": "P4/mmm", "property": "orbital make-up of the electronic states", "method": {"name": "r²SCAN, with Löwdin's projections of the states", "program": "our DFT code", "known_error": "In our tests on 61 crystals, our DFT code and VASP agreed within 0.05 eV on a centre and 1 point on a share nine times in ten, but another choice of orbitals often changes a share by 10 to 60% of itself, and typically moves a centre by 0.1 eV, or by 0.3 for an early metal's d and 0.7 for a metal's p."}, "notes": ["Our DFT code projects the states on free atoms' orbitals, made orthogonal by Löwdin's method, and our own script averages over energy, so counts and shares are approximate.", "A shell's centre is the mean energy of the middle 80% of its filled states, over all its element's atoms, and its marks are the means around their 10% and 90% points. Its count includes its share of the bonds, so a formally empty shell has one too.", "In our tests against measurement (in arXiv:1505.05245 and arXiv:2007.11150), r²SCAN put the d states of Zn and Cd 1.6 to 3.2 eV too high.", "Energies are from the Fermi level, and states are counted down to −17 eV. A shell may have gaps between its marks, so its centre is a mean and needn't be a level. Weight in a distant band can pull a mark far out, and the centre too.", "Densities of states are of both spins, and are converged to about 5%, except beside narrow peaks and in dips. Those at the Fermi level are averaged over about 0.1 eV, so beside a steep edge they take in its tail.", "The rest of the states lies in shells that aren't named, such as most elements' outer s, or in no orbital, as between the atoms. Most metals' empty p shells aren't projected on, so their neighbours' counts and shares take in part of that weight.", "These states are calculated without spin–orbit coupling, which would split Sn 5p.", "The remaining notes are on the crystal's structure and ground state.", "r²SCAN puts grey tin, the reference for Sn, about 0.1 eV per atom too far below white tin, the metal (against the real difference in Mehl et al., arXiv:2010.07168). So a metal's formation energy can be about 0.1 eV too high for each Sn atom, as our fit to measured intermetallics also finds, with a wide scatter. That changes its energy above the hull only where elemental Sn is a competing phase."], "caution": "The crystal's structure or ground state is in some doubt; see the notes after the results.", "values": {"filled_shells": {"Zn 3d": {"electrons_per_atom": 10.0, "centre_eV": -7.79, "lower_mark_eV": -8.1, "upper_mark_eV": -7.4}, "Ga 4s": {"electrons_per_atom": 1.3, "centre_eV": -5.29, "lower_mark_eV": -9.9, "upper_mark_eV": -1.1}, "Ga 4p": {"electrons_per_atom": 1.9, "centre_eV": -4.39, "lower_mark_eV": -9.4, "upper_mark_eV": -0.8}, "Sn 5s": {"electrons_per_atom": 1.5, "centre_eV": -6.47, "lower_mark_eV": -10.5, "upper_mark_eV": -1.6}, "Sn 5p": {"electrons_per_atom": 2.2, "centre_eV": -3.93, "lower_mark_eV": -8.7, "upper_mark_eV": -0.7}}, "states_at_the_fermi_level_per_eV_per_atom": 0.42, "mean_states_per_eV_per_atom_in_ranges_from_the_fermi_level": {"−1.5 to 0 eV": 0.37, "−0.3 to 0 eV": 0.38, "0 to 0.3 eV": 0.42, "0 to 1.5 eV": 0.4}, "shares_at_the_fermi_level_percent": {"Ga 4p": 52, "Ga 4s": 25, "Sn 5p": 11, "Sn 5s": 3, "the rest": 8}, "states_at_the_fermi_level_per_eV_per_atom_of_its_element": {"Zn 3d": 0.012, "Ga 4s": 0.14, "Ga 4p": 0.29, "Sn 5s": 0.095, "Sn 5p": 0.38}}, "structure": {"cell": {"a": 4.193, "c": 8.542}, "sites": [["Zn", "1a", 0, 0, 0], ["Ga", "1c", 0.5, 0.5, 0], ["Ga", "1d", 0.5, 0.5, 0.5], ["Ga", "4i", 0, 0.5, 0.227], ["Sn", "1b", 0, 0, 0.5]], "relaxed_in": "r²SCAN", "starting_structure": "a calculated one from the Alexandria database"}, "ground_state": {"method": "r²SCAN", "program": "our DFT code", "energy_above_hull_meV_per_atom": 171, "magnetic_order": "none"}, "notes_on_the_results": {"notes": ["Within 1.5 eV of the Fermi level the density of states, per eV and atom and averaged over about 0.1 eV, is highest (0.45) at +1.10 eV. Within 1.5 eV of the Fermi level it is lowest (0.32) at −0.40 eV.", "The remaining notes are on the crystal's structure and ground state.", "Started from a learned potential's guess instead, DFT relaxes the crystal into another form, with space group P4/mmm and 18.79 Å³ per atom, which is 4 meV per atom lower."]}, "run_times": {"this_property": ["Our DFT code, r²SCAN single point with density of states (8 atoms, 324 k-points, 2,048-point k-mesh for the density of states): 12 s on 16 vCPUs (AMD EPYC)."]}}